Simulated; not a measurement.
{"formula": "CuAuZn2", "space_group": "Fm-3m", "property": "Seebeck coefficient against doping and temperature", "of": {"carriers": "holes"}, "method": {"name": "Boltzmann equation at a constant relaxation time, on HSE06's bands with spin–orbit coupling, as our own script fitted them to its levels and r²SCAN's", "program": "The DFT code and BoltzTraP2 26.3.1", "known_error": "In our tests on five undoped semimetals at 300 K, it had the wrong sign in two, and missed the measured coefficients by 8 to 79 μV/K, while it gave another, Fe₂VAl, a false gap of about 1 eV. In later tests with the DFT code on ScAs and WSi₂, whose bands overlap by over 1 eV, it had the right signs, and missed their small coefficients by up to 7 μV/K. Our only test on a doped crystal whose bands overlap by over 0.1 eV in r²SCAN was Cu₃SbSe₄, which is really a semiconductor, and there it missed measured coefficients by up to 370 μV/K."}, "notes": ["Each mass is that of one parabolic band with as many holes and the same conductivity or Seebeck coefficient. Those are of the holes alone, and count the undoped crystal's own among them. The Seebeck mass is null where no such band was found.", "While one sign of carrier conducts, the coefficient depends on how the relaxation time changes with energy, and not on its length. The second set of values has scattering in proportion to the density of states, which in doped crystals missed measurements by more, nearly always falling short, and sometimes had the wrong sign. Among undoped semimetals it had the measured sign in CoSi, NbP, NbAs, TaAs and ScAs, but on r²SCAN's bands not in Fe₂VAl.", "Doping only moves the Fermi level in the static crystal's bands, which is crude at 10²¹ per cm³. Phonon drag and polarons are left out, and whether the crystal can be so doped or so heated isn't calculated.", "The remaining notes are on the crystal's structure and ground state.", "A real form can lie above another if it is made at high pressure or temperature. DFT can also misrank two forms, as r²SCAN puts rutile above anatase, and hcp Co above bcc."], "caution": "Some of these results are doubtful; see the notes after them.", "values": {"seebeck_coefficient_microvolt_per_K": null}, "structure": {"cell": {"a": 6.094}, "sites": [["Cu", "4a", 0, 0, 0], ["Au", "4b", 0.5, 0.5, 0.5], ["Zn", "8c", 0.25, 0.25, 0.25]], "relaxed_in": "r²SCAN", "starting_structure": "a measured one from the Crystallography Open Database"}, "ground_state": {"method": "r²SCAN", "program": "dft", "energy_above_hull_meV_per_atom": 15, "magnetic_order": "none"}, "notes_on_the_results": {"notes": ["The fit to HSE06's levels misses by more than our check allows. The interpolation misses further points by about 17 meV, which is more than our check allows. So the figures are only a guide, and aren't counted as this crystal's values.", "The bands are r²SCAN's, corrected by a fit to HSE06's own levels at 87 k-points. Near the edges the fit misses a point that is left out of it by about 64 meV, on average.", "The bands have an overlap of 6.01 eV, against an overlap of 5.38 eV in r²SCAN with spin–orbit coupling. A narrow gap or an overlap can change much with the method, and these results with it.", "Within 0.3 eV of their top, the valence bands have maxima at Γ (one valley), at a point near k = (0.08, 0.08, 0.08) (8 valleys, 0.17 eV lower) and at a point near k = (0.05, 0, 0) (one valley, 0.27 eV lower). Here k is in the reciprocal axes of the conventional cell. Near the valence band's top the fit misses one of HSE06's own levels by 35 meV, so a valley there may be only the fit's, and the holes' masses and coefficients may be well off. Valleys with a barrier of under 15 meV between them count as one.", "BoltzTraP2 interpolated the bands from 696 k-points that symmetry leaves distinct, and misses further points in and around the overlap by about 17 meV.", "If the real crystal has a gap, even HSE06 may leave it too narrow or closed, since the structure was relaxed without one, which can move the bonds that set it.", "The undoped crystal's own electrons and holes change the coefficient by 10 μV/K or more up to 10²⁰ per cm³ at 300 K, up to 10²¹ at 600 K and up to 10²¹ at 900 K, and the second set's often at heavier doping and lower temperature too. Those values hang on the overlap, and on giving electrons and holes the same relaxation time.", "The undoped values hang on the overlap, and the coefficient above all on the assumption that electrons and holes have the same relaxation time.", "The highest power factor is sought among the dopings of 10¹⁷ to 10²¹ per cm³ that give the coefficient the carriers' own sign, and leave the Fermi level within 0.5 eV of the overlap. At 600 and 900 K it is still rising at one of those limits. At 300, 600 and 900 K its coefficient is under 100 μV/K in size, so the carriers' own conduction of heat would leave a poor thermoelectric.", "The remaining notes are on the crystal's structure and ground state.", "The crystal lies 15 meV per atom above another structure of this formula, one from Alexandria in space group I-4m2."]}, "run_times": {"this_property": ["r²SCAN+SOC single point with band energies, 4 runs (4 atoms, 1,024 k-points): from 12 s (bands at 10 k-points) to 17 s (bands at 44 k-points) on 4 vCPUs (AMD EPYC), summing to 58 s.", "r²SCAN+SOC single point with band energies, 5 runs (4 atoms, 1,024 k-points): from 10 s to 13 s (both of those: bands at 128 k-points) on 16 vCPUs (AMD EPYC), summing to 58 s.", "Gaussian-process model of a hybrid's correction to the bands, 5 runs: 2 to 3 s each on 4 vCPUs, summing to 13 s.", "HSE06+SOC single point with band energies, 4 runs (4 atoms, 5×5×5 k-mesh, light settings): from 3.9 min (bands at 18 k-points) to 8.0 min (bands at 23 k-points) on 16 vCPUs (AMD EPYC), summing to 21 min.", "BoltzTraP2, band interpolation and Boltzmann transport (4 atoms, 12 bands, 696 irreducible k-points): 55 s on 4 vCPUs (AMD EPYC).", "BoltzTraP2, band interpolation and search for valleys (4 atoms, 12 bands, 696 irreducible k-points): 45 s on 4 vCPUs (AMD EPYC).", "Together these used 5.9 vCPU-hours."]}}